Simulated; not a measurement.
{"formula": "Cu6MgS6", "space_group": "R-3m", "property": "Bader charges", "method": {"name": "r²SCAN, with Bader's analysis of the density", "program": "our DFT code", "known_error": "In our tests on over 100 crystals, our DFT code's and VASP's mean charges of an element differed by 0.01 e in the median, and by about 0.3 e at most, in perchlorates, where our DFT code's match a calculation with all the electrons."}, "notes": ["Sites are numbered by element in the order of the structure's list, and are given only where an element's atoms differ by 0.05 e or more.", "A Bader charge is not an oxidation state: in a salt it's usually smaller, and in an alloy it also counts how the atoms share the space.", "Our own script averages the atoms' charges, and gives any maximum of the density on a bond between two like atoms of a non-metal or metalloid to those atoms.", "Electrons between the atoms, as in an electride, count as an atom's unless the density has a maximum there."], "caution": "The crystal's structure or ground state is in some doubt; see the notes after the results.", "structure": {"cell": {"a": 3.746, "c": 52.981}, "sites": [["Cu", "6c", 0, 0, 0.0856], ["Cu", "6c", 0, 0, 0.1998], ["Cu", "6c", 0, 0, 0.2874], ["Mg", "3a", 0, 0, 0], ["S", "6c", 0, 0, 0.2435], ["S", "6c", 0, 0, 0.3621], ["S", "6c", 0, 0, 0.4802]], "relaxed_in": "r²SCAN", "starting_structure": "a calculated one from the Materials Project"}, "values": {"mean_charges_e": {"Cu": 0.56, "Mg": 1.71, "S": -0.85}, "charges_of_unlike_sites_e": {"S1": -0.82, "S2": -1.3, "S3": -0.42}, "mean_basin_volumes_Å3": {"Cu": 13.0, "Mg": 5.8, "S": 21.8}}, "ground_state": {"method": "r²SCAN", "program": "our DFT code", "energy_above_hull_meV_per_atom": 31, "magnetic_order": "none"}, "notes_on_the_results": {"notes": ["The remaining notes are on the crystal's structure and ground state.", "The crystal's relaxation began in space group Cm with 13 atoms in the primitive cell, and ended within 0.03 Å of the higher symmetry of space group R-3m.", "Learned potentials relaxed some other structures of this formula and put them higher, and DFT didn't calculate them, so one may still be lower."]}, "run_times": {"this_property": ["Our DFT code, r²SCAN single point with Bader charges (13 atoms, 432 k-points): 45 s on 16 vCPUs (Intel Xeon)."]}}